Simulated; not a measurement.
{"formula": "Ba2Sr6MnTi7O24", "space_group": "Cmm2", "property": "relaxed structure and formation energy", "method": {"name": "r²SCAN+U (U = 1.7 eV on Mn and 1.4 eV on Ti)", "program": "dft", "known_error": "On oxides and halides with a U in our tests, it missed measured formation enthalpies by 0.03 eV per atom and volumes by 1% on average. Its competing phases and elements may have used any of our builds. Put on one zero, their energies agreed within 0.13 meV per atom in nine of ten, but about one magnetic run in fifty ended in another state."}, "notes": ["A learned potential took the relaxation's first steps, and DFT finished it. No distortion of lower symmetry was looked for, except any that an order of spins or orbitals brings, so the crystal may be unstable against one.", "The hull is built from a list of measured and predicted phases of these elements, in the same method. Most of those were relaxed by a learned potential and then loosely by DFT, which in a few left the potential's cell as it was.", "The energies of the metals with a U, and of O₂, F₂ and Cl₂, each have a shift that is fitted to measured formation enthalpies.", "A label such as Sr1 counts that element's sites, in the structure's order.", "The formation energy is relative to bcc Ba, fcc Sr (ferromagnetic in r²SCAN, unlike the real metal; the moments lower that metal by about 8 meV per Sr atom), Mn's fitted energy, Ti's fitted energy and O₂'s fitted energy.", "Our list of phases has no other structure of this formula, so none was compared.", "The relaxed crystal is itself among the listed phases, one from the Materials Project.", "In our tests on oxides, the gap in r²SCAN with a U missed measured ones by 0.5 eV on average, and was about as often too wide as too narrow.", "r²SCAN+U can choose the wrong magnetic order, or give one to a crystal that really has none."], "values": {"formation_energy_eV_per_atom": -3.326, "energy_above_hull_meV_per_atom": 14, "band_gap_eV": 2.06, "density_g_per_cm3": 5.42, "volume_Å3_per_atom": 12.05, "magnetic_order": "antiferromagnetic", "kind_of_order_is_decided_in_this_method": true, "net_moment_μB_per_formula_unit": 0.0, "dimensions_of_bonding": 3, "is_polar": true, "nearest_neighbours_Å": {"Mn–O": 1.91, "Ti–O": 1.91, "Sr–O": 2.71, "Ba–O": 2.76}, "neighbours": {"Ba": "12 O at 2.76 to 2.82 Å [BaO₁₂ cuboctahedron]", "Sr1 and Sr2": "12 O at 2.73 to 2.81 Å [SrO₁₂ cuboctahedron]", "Sr3": "12 O at 2.71 to 2.78 Å [SrO₁₂ cuboctahedron]", "Mn": "6 O (1 at 1.91, 4 at 1.93 and 1 at 1.94 Å) [MnO₆ octahedron]", "Ti1, Ti2, Ti3, Ti4 and Ti5": "6 O at 1.91 to 2.07 Å [TiO₆ octahedron]", "O1": "1 Mn at 1.91 Å, 1 Ti at 2.07 Å (Mn–O–Ti 180°), 2 Sr at 2.75 Å and 2 Ba at 2.76 Å", "O2": "1 Ti at 1.92 Å, 1 Mn at 1.94 Å (Ti–O–Mn 180°) and 4 Sr at 2.76 Å", "O3 and O5": "2 Ti at 1.91 to 1.98 Å (180° apart) and 4 Sr at 2.77 to 2.78 Å", "O4 and O6": "2 Ti at 1.93 to 2.02 Å (180° apart), 2 Ba at 2.77 to 2.79 Å and 2 Sr at 2.77 to 2.80 Å", "O7": "1 Mn at 1.93 Å, 1 Ti at 1.99 Å (Mn–O–Ti 177°), 3 Sr (1 at 2.71, 1 at 2.73 and 1 at 2.78 Å) and 1 Ba at 2.81 Å", "O8, O9 and O10": "2 Ti at 1.95 to 1.97 Å (177 to 179° apart), 3 Sr at 2.72 to 2.81 Å and 1 Ba at 2.80 to 2.82 Å"}, "shortest_distances_of_other_pairs_Å": {"Sr–Ti": 3.36, "Sr–Mn": 3.37, "Ba–Mn": 3.38, "Ba–Ti": 3.39, "Mn–Ti": 3.86, "Ti–Ti": 3.88, "Ba–Sr": 3.89, "Sr–Sr": 3.9}, "lowest_mixture_of_other_formulas": [{"formula": "SrTiO3", "space_group": "I4/mcm", "share_of_atoms": 0.75, "formation_energy_eV_per_atom": -3.459, "structure_is_from": "the Materials Project"}, {"formula": "Ba2MnTiO6", "space_group": "R3m", "share_of_atoms": 0.25, "formation_energy_eV_per_atom": -2.986, "structure_is_from": "our own calculations"}], "energy_above_that_mixture_meV_per_atom": 14}, "structure": {"cell": {"a": 11.084, "b": 11.087, "c": 7.844}, "sites": [["Ba", "4d", 0.2485, 0, -0.0021], ["Sr", "4d", 0.2488, 0, 0.4942], ["Sr", "4e", 0, 0.2475, -0.0024], ["Sr", "4e", 0, 0.249, 0.4945], ["Mn", "2a", 0, 0, 0.2481], ["Ti", "2a", 0, 0, 0.74], ["Ti", "2b", 0, 0.5, 0.2467], ["Ti", "2b", 0, 0.5, 0.7422], ["Ti", "4c", 0.25, 0.25, 0.2477], ["Ti", "4c", 0.25, 0.25, 0.7426], ["O", "2a", 0, 0, 0.0044], ["O", "2a", 0, 0, 0.4949], ["O", "2b", 0, 0.5, 0.4988], ["O", "2b", 0, 0.5, 1.0003], ["O", "4c", 0.25, 0.25, 0.4982], ["O", "4c", 0.25, 0.25, 1], ["O", "8f", 0.1218, 0.1241, 0.2532], ["O", "8f", 0.1237, 0.1257, 0.7441], ["O", "8f", 0.1244, 0.3738, 0.2534], ["O", "8f", 0.1242, 0.3738, 0.7448]], "relaxed_in": "r²SCAN+U (U = 1.7 eV on Mn and 1.4 eV on Ti)", "before_relaxation": {"source": "a calculated one from the Materials Project", "space_group": "Cmm2", "cell": {"a": 11.19, "b": 11.197, "c": 7.908}, "sites": [["Ba", "4d", 0.2486, 0, 0], ["Sr", "4d", 0.2483, 0, 0.4968], ["Sr", "4e", 0, 0.2486, 0.0003], ["Sr", "4e", 0, 0.2486, 0.497], ["Mn", "2a", 0, 0, 0.2498], ["Ti", "2a", 0, 0, 0.7438], ["Ti", "2b", 0, 0.5, 0.2513], ["Ti", "2b", 0, 0.5, 0.7459], ["Ti", "4c", 0.25, 0.25, 0.2512], ["Ti", "4c", 0.25, 0.25, 0.746], ["O", "2a", 0, 0, 0.0034], ["O", "2a", 0, 0, 0.4949], ["O", "2b", 0, 0.5, 0.4984], ["O", "2b", 0, 0.5, 0.9989], ["O", "4c", 0.25, 0.25, 0.498], ["O", "4c", 0.25, 0.25, 0.9993], ["O", "8f", 0.1217, 0.1245, 0.2532], ["O", "8f", 0.1236, 0.1257, 0.7442], ["O", "8f", 0.1242, 0.3736, 0.2531], ["O", "8f", 0.1241, 0.3738, 0.7442]]}}, "notes_on_the_results": {"notes": ["Through its 12 O, Ba shares faces with 6 Sr, 1 Mn and 7 Ti, and corners with 4 Ba and 8 Sr. Through its 12 O, Sr1 shares faces with 2 Ba, 4 Sr, 1 Mn and 7 Ti, and corners with 12 Sr. Through its 12 O, Sr2 shares faces with 4 Ba, 2 Sr, 1 Mn and 7 Ti, and corners with 12 Sr. Through its 12 O, Sr3 shares faces with 6 Sr, 1 Mn and 7 Ti, and corners with 8 Ba and 4 Sr. Through its 6 O, Mn shares faces with 2 Ba and 6 Sr, and corners with 6 Ti. Through their 6 O, Ti1 and Ti4 each share faces with 2 Ba and 6 Sr, and corners with 2 Mn and 4 Ti (Ti–O–Ti 177 to 180°). Through their 6 O, Ti2, Ti3 and Ti5 each share faces with 2 Ba and 6 Sr, and corners with 6 Ti (Ti–O–Ti 177 to 180°).", "Occupations of the d shells' natural orbitals, out of 1 for each spin, with U = 1.7 eV on Mn and 1.4 eV on Ti: Mn, majority 0.99 × 3, 0.47 × 2 and minority 0.31 × 2, 0.14 × 3; Ti1, 0.29, 0.28, 0.19 × 2, 0.18 in both spins; Ti2, 0.29 × 2, 0.18 × 3 in both spins; Ti3, 0.29 × 2, 0.18 × 3 in both spins. Other sites are left out.", "Whether the band gap is direct is left open, since the calculated cell, of 80 atoms, is nearly 16 copies of a smaller one, whose bands it folds together."]}, "run_times": {"relaxation_and_ground_state": ["The learned potential PET-OMat, first guess at the structure, which DFT may not use (40 atoms): 12 s on 4 vCPUs (AMD EPYC).", "r²SCAN+U single point, 10 runs (spin-polarised): from 17 s (40 atoms, 3×3×3 k-mesh) to 95 s (80 atoms, 48 k-points) on 16 vCPUs (AMD EPYC), summing to 6.7 min.", "r²SCAN+U single point, 2 runs (40 atoms, light settings): 35 s (3×3×3 k-mesh) and 42 s (16 k-points, spin-polarised) on 4 vCPUs (AMD EPYC).", "r²SCAN+U relaxation (40 atoms, 3×3×3 k-mesh, spin-polarised, 7 steps): 52 s on 16 vCPUs (AMD EPYC).", "r²SCAN+U single point with band energies, 2 runs (80 atoms, 48 k-points, spin-polarised): 4.0 min (bands at 37 k-points) and 4.0 min (bands at 22 k-points) on 16 vCPUs (AMD EPYC).", "Together these used 4.3 vCPU-hours."]}}